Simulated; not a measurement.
{"formula": "C36H30Cl4O2P2Ti", "space_group": "P-1", "property": "relaxed structure and formation energy", "method": {"name": "r²SCAN+rVV10", "program": "dft", "known_error": "On molecular and organic crystals with hydrogen in our tests, none with a Hubbard U, it put 14 formation energies 0.1 eV per atom below their measured enthalpies, and made volumes 5% too small, on average. Its competing phases and elements may have used any of our builds. Put on one zero, their energies agreed within 0.13 meV per atom in nine of ten, but about one magnetic run in fifty ended in another state."}, "notes": ["The hull is built from a list of measured and predicted phases of these elements, in the same method. Most of those were relaxed by a learned potential and then loosely by DFT, which in a few left the potential's cell as it was.", "In our tests the cohesive energies of 22 transition metals missed by 0.4 eV per atom on average, and a compound carries its elements' errors in proportion.", "The formation energy leaves out zero-point energy, which matters with so much hydrogen.", "The cohesive energy is relative to free atoms, and not to free molecules.", "An organic compound can lie far above the hull and still keep, since its bonds change only over high barriers.", "The groups are judged by their atoms' distances, and leave out bonds to metals.", "A label such as H1 counts that element's sites, in the structure's order.", "Our list of phases has no other structure of this formula, so none was compared.", "In a crystal of molecules, the gap in r²SCAN+rVV10 was typically 35 to 45% narrower than by G₀W₀ in our tests."], "structure": {"cell": {"a": 9.285, "b": 9.402, "c": 10.253, "alpha": 101.46, "beta": 107.2, "gamma": 94}, "sites": [["Ti", "1a", 0, 0, 0], ["H", "2i", -0.0078, 0.7957, 0.4026], ["H", "2i", 0.0298, 0.4298, 0.0969], ["H", "2i", 0.0732, 0.3367, 0.8426], ["H", "2i", 0.088, 0.0774, 0.3763], ["H", "2i", 0.1632, 0.7003, 0.5935], ["H", "2i", 0.1809, -0.0128, 0.595], ["H", "2i", 0.2701, 0.472, 0.5345], ["H", "2i", 0.2568, 0.6072, 0.9154], ["H", "2i", 0.3595, 0.8604, 0.9326], ["H", "2i", 0.3945, 0.5526, 0.2472], ["H", "2i", 0.3788, 0.3986, 0.8248], ["H", "2i", 0.3692, 0.8015, 0.33], ["H", "2i", 0.4112, 0.0899, 0.1385], ["H", "2i", 0.4494, 0.0512, 0.742], ["H", "2i", 0.4615, 0.7034, 0.542], ["C", "2i", 0.0014, 0.6198, 0.2387], ["C", "2i", 0.0394, 0.6954, 0.3782], ["C", "2i", 0.0607, 0.4913, 0.205], ["C", "2i", 0.1356, 0.6426, 0.4846], ["C", "2i", 0.1593, 0.4389, 0.3116], ["C", "2i", 0.1961, 0.5141, 0.4516], ["C", "2i", 0.2055, 0.1072, 0.4434], ["C", "2i", 0.258, 0.0551, 0.564], ["C", "2i", 0.3065, 0.197, 0.4068], ["C", "2i", 0.3557, 0.627, 0.8826], ["C", "2i", 0.3905, 0.3184, 0.1991], ["C", "2i", 0.41, 0.0909, 0.6471], ["C", "2i", 0.4143, 0.7709, 0.8933], ["C", "2i", 0.4238, 0.5105, 0.832], ["C", "2i", 0.4485, 0.4624, 0.2084], ["C", "2i", 0.4596, 0.2299, 0.4883], ["C", "2i", 0.459, 0.2014, 0.1476], ["C", "2i", 0.4886, 0.8242, 0.392], ["P", "2i", 0.235, 0.2754, 0.2597], ["O", "2i", 0.1067, 0.1703, 0.1453], ["Cl", "2i", 0.1487, 0.0549, 0.8613], ["Cl", "2i", 0.1794, 0.8575, 0.1013]], "relaxed_in": "r²SCAN+rVV10", "before_relaxation": {"source": "a measured one from the Crystallography Open Database", "space_group": "P-1", "cell": {"a": 9.492, "b": 9.64, "c": 10.428, "alpha": 102.1, "beta": 108.66, "gamma": 92.65}, "sites": [["Ti", "1a", 0, 0, 0], ["H", "2i", 0.0047, 0.7702, 0.3822], ["H", "2i", 0.0273, 0.4259, 0.1073], ["H", "2i", 0.0627, 0.3591, 0.8415], ["H", "2i", 0.1029, 0.0971, 0.3899], ["H", "2i", 0.1663, 0.6903, 0.561], ["H", "2i", 0.1865, 0.0183, 0.5921], ["H", "2i", 0.2614, 0.4758, 0.5124], ["H", "2i", 0.2855, 0.6251, 0.9028], ["H", "2i", 0.378, 0.8561, 0.9218], ["H", "2i", 0.3955, 0.5233, 0.2438], ["H", "2i", 0.3988, 0.4363, 0.822], ["H", "2i", 0.3985, 0.8061, 0.3329], ["H", "2i", 0.4174, 0.1016, 0.1445], ["H", "2i", 0.4334, 0.0722, 0.7333], ["H", "2i", 0.4791, 0.7245, 0.535], ["C", "2i", 0.0024, 0.6072, 0.2297], ["C", "2i", 0.0428, 0.6841, 0.3626], ["C", "2i", 0.0571, 0.4794, 0.1989], ["C", "2i", 0.1395, 0.6367, 0.4696], ["C", "2i", 0.1571, 0.4302, 0.3048], ["C", "2i", 0.1965, 0.5088, 0.4405], ["C", "2i", 0.203, 0.1184, 0.4461], ["C", "2i", 0.2533, 0.0713, 0.5669], ["C", "2i", 0.3026, 0.198, 0.4085], ["C", "2i", 0.3687, 0.6423, 0.877], ["C", "2i", 0.3863, 0.3074, 0.202], ["C", "2i", 0.4011, 0.1019, 0.6504], ["C", "2i", 0.4233, 0.7801, 0.8879], ["C", "2i", 0.4362, 0.5293, 0.8283], ["C", "2i", 0.4412, 0.4468, 0.2112], ["C", "2i", 0.4529, 0.225, 0.4908], ["C", "2i", 0.4545, 0.1949, 0.1517], ["C", "2i", 0.4991, 0.8239, 0.3882], ["P", "2i", 0.2331, 0.2688, 0.2585], ["O", "2i", 0.1091, 0.1643, 0.1443], ["Cl", "2i", 0.1368, 0.0506, 0.8615], ["Cl", "2i", 0.1784, 0.8587, 0.0957]]}}, "values": {"formation_energy_eV_per_atom": -0.211, "energy_above_hull_meV_per_atom": 142, "cohesive_energy_eV_per_atom": 5.15, "band_gap_eV": 2.67, "gap_is_direct": true, "least_direct_gap_eV": 2.67, "density_g_per_cm3": 1.49, "volume_Å3_per_atom": 11.07, "magnetic_order": "none", "covalent_groups_of_non_metals_per_formula_unit": {"C18H15OP": 2}, "dimensions_of_bonding": 0, "is_polar": false, "nearest_neighbours_Å": {"H–C": 1.08, "C–C": 1.39, "P–O": 1.52, "Ti–O": 1.93, "Ti–Cl": 2.34}, "neighbours": {"Ti": "2 O at 1.93 Å (180° apart) and 4 Cl (2 at 2.34 and 2 at 2.36 Å) [TiO₂Cl₄ octahedron]", "H1, H2, H3, H4, H5, H6, H7, H8, H9, H10, H11, H12, H13, H14 and H15": "1 C at 1.08 to 1.09 Å", "C1, C2, C3, C4, C6, C7, C8, C10, C12, C13, C14, C15, C16, C17 and C18": "1 H at 1.08 to 1.09 Å and 2 C at 1.39 to 1.40 Å (C–C–C 119 to 121°)", "C5, C9 and C11": "2 C at 1.40 Å (120° apart) and 1 P at 1.78 to 1.79 Å", "P": "1 O at 1.52 Å and 3 C (2 at 1.78 and 1 at 1.79 Å)", "O": "1 P at 1.52 Å and 1 Ti at 1.93 Å (P–O–Ti 161°)", "Cl1 and Cl2": "1 Ti at 2.34 to 2.36 Å"}, "lowest_mixture_of_other_formulas": [{"formula": "C4H12PCl", "space_group": "P6_3mc", "share_of_atoms": 0.36, "formation_energy_eV_per_atom": -0.318, "structure_is_by_analogy": true}, {"formula": "C", "share_of_atoms": 0.36}, {"formula": "CH4", "space_group": "I-43m", "share_of_atoms": 0.2, "formation_energy_eV_per_atom": -0.258, "structure_is_from": "the Materials Project"}, {"formula": "TiCl4", "space_group": "C2/c", "share_of_atoms": 0.042, "formation_energy_eV_per_atom": -1.897, "structure_is_by_analogy": true}, {"formula": "Ti2O(PO4)2", "space_group": "C2/m", "share_of_atoms": 0.022, "formation_energy_eV_per_atom": -2.89, "structure_is_by_analogy": true}, {"formula": "TiP2O7", "space_group": "P2_1/c", "share_of_atoms": 0.017, "formation_energy_eV_per_atom": -2.725, "structure_is_by_analogy": true}], "energy_above_that_mixture_meV_per_atom": 142}, "measured": ["Measured at an unlisted temperature: a = 9.492 Å, b = 9.640 Å, c = 10.428 Å, α = 102.10°, β = 108.66° and γ = 92.65° (Li and Shan, Zeitschrift für Kristallographie - New Crystal Structures 221, 41, 2006; COD 8101908). The relaxed volume is 5.4% smaller. In the measured cell, the relaxed fractional coordinates put every atom but H within 0.23 Å of its measured place, and every H within 0.42 Å. A measured place of H is often rough, above all where it was found with X-rays, which hardly see H and put it too near the atom that it is bonded to."], "notes_on_the_results": {"notes": ["DFT reaches this structure both by itself and after a learned potential has taken the relaxation's first steps. No distortion of lower symmetry was looked for, except any that an order of spins or orbitals brings, so the crystal may be unstable against one.", "Its volume ends 5% smaller than in the measured structure from which it began. The calculation leaves out thermal and zero-point expansion.", "Through its 2 O and 4 Cl, Ti shares corners with 2 P. Through its 3 C and 1 O, P shares a corner with 1 Ti.", "The strongest bonds, judged by their lengths, form separate TiH₃₀C₃₆P₂O₂Cl₄ groups, and the shortest contact between those is H–H at 2.21 Å. Between atoms other than H it is C–C at 3.37 Å.", "The formation energy is relative to ω-Ti (lower in r²SCAN+rVV10 than its usual form), H₂ molecules, graphite, black P (measured enthalpies usually start from red P or else from white P, which lies higher), O₂ molecules and Cl₂ molecules.", "The TiCl₄ in the mixture lies 12 meV per atom below a measured form, which is in space group P2_1/c (COD 2201249).", "No moments survive from a start with parallel spins.", "The band gap is direct, at the zone-boundary point k = (0.5, 0, −0.5). The conduction bands are as low at the zone-boundary point k = (0, 0.5, 0), to within 0.01 eV. Here k is in the reciprocal axes of the conventional cell."]}, "run_times": {"relaxation_and_ground_state": ["The learned potential PET-MAD, first guess at the structure, which DFT may not use (75 atoms): 61 s on 4 vCPUs (AMD EPYC).", "r²SCAN+rVV10 single point, 2 runs (75 atoms, 18 k-points, spin-polarised): 21 to 39 s each on 16 vCPUs (Intel Xeon).", "r²SCAN+rVV10 relaxation, 4 runs (75 atoms): from 29 s (18 k-points, 2 steps) to 81 s (18 k-points, 11 steps) on 16 vCPUs (Intel Xeon), summing to 3.8 min.", "r²SCAN+rVV10 single point with band energies, 2 runs (75 atoms, 18 k-points): 40 s (bands at 40 k-points) and 63 s (bands at 69 k-points) on 16 vCPUs (Intel Xeon).", "Together these used 1.8 vCPU-hours."]}}